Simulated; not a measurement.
{"formula": "MnB4", "space_group": "Immm", "property": "surface energy and work function", "of": {"face": "(0 0 1)", "termination": "2 B, with Mn at 0.85 Å beneath it as cut"}, "method": {"name": "r²SCAN on a slab", "program": "dft", "known_error": "In our r²SCAN tests on four faces of Fe and Ni, work functions were 0.25 to 1.0 eV too low, and Fe's mean surface energy matched measurement; other magnets' are untested."}, "notes": ["Those differ slightly, which adds to the error of any difference between the runs, and can by itself fail a check.", "The slab was started in the crystal's magnetic order, and no other was tried at the face.", "The surface stress is rough: in our test on one face of a metal, it went from 0.8 to 1.9 N/m with the mesh and the thickness.", "The moments are sizes, for each element's outermost atoms, however deep those lie. Each is within a sphere whose radius is about 0.4 of its atom's shortest bond, so a change in that bond at the face changes the value by that alone.", "The cut breaks 29.4 B–B (1.82 Å) and 29.4 Mn–B (2.05 Å) bonds per nm², for the two new faces together.", "The slab is bare and stoichiometric. A learned potential (PET-OMat) chose its cut and starting positions, from which r²SCAN relaxed it, with its middle held. A reconstruction may have been missed, and no other thickness was tried.", "The remaining notes are on the crystal's structure and ground state.", "A real form can lie above another if it is made at high pressure or temperature. DFT can also misrank two forms, as r²SCAN puts rutile above anatase, and hcp Co above bcc.", "r²SCAN can give a metal moments that are too large, or that the real one lacks, and can choose the wrong order."], "caution": "The crystal's structure or ground state is in some doubt; see the notes after the results.", "structure": {"cell": {"a": 2.947, "b": 4.62, "c": 5.348}, "sites": [["Mn", "2a", 0, 0, 0], ["B", "8l", 0, 0.2029, 0.3408]], "relaxed_in": "r²SCAN", "starting_structure": "a calculated one from the Materials Project", "slab": {"atoms": 20, "thickness_A": 10.7, "surface_cell": {"a": 2.95, "b": 4.62, "gamma": 90.0}}}, "values": {"surface_energy_J_per_m2": 4.2, "work_function_eV": 5.82, "tensile_surface_stress_averaged_over_directions_N_per_m": 6.3, "outer_atoms_move_out_from_slab_middle_A": {"B": -0.01}, "moment_within_spheres_of_topmost_atoms_μB": {"Mn": 1.54}, "their_moment_within_spheres_in_the_crystal_μB": {"Mn": 0.75}}, "ground_state": {"method": "r²SCAN", "program": "dft", "energy_above_hull_meV_per_atom": 12, "magnetic_order": "antiferromagnetic"}, "notes_on_the_results": {"notes": ["The remaining notes are on the crystal's structure and ground state.", "The crystal lies 12 meV per atom above another structure of this formula, one from the Materials Project in space group Pnnm."]}, "run_times": {"this_property": ["The learned potential PET-OMat, first guess at the structure, which DFT may not use (10 atoms): 11 s on 4 vCPUs (AMD EPYC).", "The learned potential PET-OMat, screening and relaxations of candidate slabs, 3 runs (at most 96 atoms): from 1.9 min (1 face) to 4.8 min (12 faces) on 16 vCPUs (AMD EPYC), summing to 9.6 min.", "r²SCAN relaxation in a fixed cell (50 atoms, 49 k-points, spin-polarised, cell with vacuum, 6 steps): 5.6 min on 16 vCPUs (Intel Xeon).", "r²SCAN single point, 6 runs (spin-polarised): from 13 s (10 atoms, 2,964 k-points) to 44 s (50 atoms, 110 k-points, cell with vacuum) on 16 vCPUs (AMD EPYC), summing to 2.5 min.", "r²SCAN relaxation in a fixed cell, 2 runs (spin-polarised, cell with vacuum): 18 s (20 atoms, 104 k-points, 5 steps) and 45 s (30 atoms, 78 k-points, 6 steps) on 16 vCPUs (AMD EPYC).", "Together these used 5.0 vCPU-hours.", "These runs were for 3 cuts of its faces together."]}}